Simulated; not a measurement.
{"formula": "In12Sn3Bi", "space_group": "P4/mmm", "property": "Bader charges", "method": {"name": "r²SCAN, with Bader's analysis of the density", "program": "our DFT code", "known_error": "In our tests on over 100 crystals, our DFT code's and VASP's mean charges of an element differed by 0.01 e in the median, and by about 0.3 e at most, in perchlorates, where our DFT code's match a calculation with all the electrons."}, "notes": ["Sites are numbered by element in the order of the structure's list, and are given only where an element's atoms differ by 0.05 e or more.", "A Bader charge is not an oxidation state: in a salt it's usually smaller, and in an alloy it also counts how the atoms share the space.", "Our own script averages the atoms' charges, and gives any maximum of the density on a bond between two like atoms of a non-metal or metalloid to those atoms.", "Electrons between the atoms, as in an electride, count as an atom's unless the density has a maximum there.", "The values leave out spin–orbit coupling.", "The remaining notes are on the crystal's structure and ground state.", "r²SCAN puts grey tin, the reference for Sn, about 0.1 eV per atom too far below white tin, the metal (against the real difference in Mehl et al., arXiv:2010.07168). So a metal's formation energy can be about 0.1 eV too high for each Sn atom, as our fit to measured intermetallics also finds, with a wide scatter. That changes its energy above the hull only where elemental Sn is a competing phase."], "caution": "The crystal's structure or ground state is in some doubt; see the notes after the results.", "structure": {"cell": {"a": 4.465, "c": 21.815}, "sites": [["In", "1a", 0, 0, 0], ["In", "1b", 0, 0, 0.5], ["In", "2g", 0, 0, 0.2381], ["In", "4i", 0, 0.5, 0.1221], ["In", "4i", 0, 0.5, 0.37], ["Sn", "1c", 0.5, 0.5, 0], ["Sn", "2h", 0.5, 0.5, 0.2545], ["Bi", "1d", 0.5, 0.5, 0.5]], "relaxed_in": "r²SCAN", "starting_structure": "a calculated one from the Alexandria database"}, "values": {"mean_charges_e": {"In": 0.07, "Sn": -0.18, "Bi": -0.28}, "charges_of_unlike_sites_e": {"In1": 0.07, "In2": 0.18, "In3": 0.09, "In4": 0.04, "In5": 0.06}, "mean_basin_volumes_Å3": {"In": 26.2, "Sn": 29.2, "Bi": 32.7}}, "ground_state": {"method": "r²SCAN", "program": "our DFT code", "energy_above_hull_meV_per_atom": 80, "magnetic_order": "none"}, "notes_on_the_results": {"notes": ["The remaining notes are on the crystal's structure and ground state.", "The crystal's relaxation moved far from the starting structure."]}, "run_times": {"this_property": ["Our DFT code, r²SCAN single point with Bader charges (16 atoms, 512 k-points): 23 s on 16 vCPUs (AMD EPYC)."]}}